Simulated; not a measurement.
{"formula": "BaRhSn", "space_group": "P2_13", "property": "plasma frequency and Fermi velocity", "method": {"name": "r²SCAN", "program": "The DFT code and BoltzTraP2 26.3.1", "known_error": "In our tests on 28 metals, its plasma frequencies missed the measured ones by 13% in the median and were mostly too high, most of all in the magnets Fe and FeSn, at 1.7 and 2.6 times the measured."}, "notes": ["BoltzTraP2 interpolated the bands from 48 irreducible k-points. The sums over the Fermi surface are at 300 K, without spin–orbit coupling. The plasma frequency is Drude's, unscreened. All electrons are taken to have one mean free path λ, which isn't calculated. Correlations that make electrons heavier are left out."], "values": {"plasma_frequency_eV": 2.98, "rms_fermi_velocity_1e5_m_per_s": 3.5, "resistivity_times_mean_free_path_1e-16_ohm_m2": 21.2}, "structure": {"cell": {"a": 7.11}, "sites": [["Ba", "4a", 0.0863, 0.0863, 0.0863], ["Rh", "4a", 0.8328, 0.8328, 0.8328], ["Sn", "4a", 0.4053, 0.4053, 0.4053]], "relaxed_in": "r²SCAN", "starting_structure": "a calculated one from the Alexandria database"}, "ground_state": {"method": "r²SCAN", "program": "dft", "energy_above_hull_meV_per_atom": 31, "magnetic_order": "none"}, "notes_on_the_results": {"notes": ["On their own k-mesh, these sums have 0.83 states per eV and atom at the Fermi level.", "The remaining notes are on the crystal's structure and ground state.", "The crystal lies 31 meV per atom above another structure of this formula, one from OQMD in space group P2_1/c."]}, "run_times": {"this_property": ["r²SCAN single point with band energies (12 atoms, 128 k-points, bands at 22 k-points): 25 s on 4 vCPUs (Intel Xeon).", "r²SCAN single point with band energies, 2 runs (12 atoms, 128 k-points): 18 s (bands at 48 k-points) and 71 s (bands at 320 k-points) on 16 vCPUs (Intel Xeon).", "BoltzTraP2, band interpolation and Boltzmann transport, 2 runs (12 atoms, 6 bands): 2 s (48 irreducible k-points) and 3 s (22 irreducible k-points) on 4 vCPUs (Intel Xeon).", "Together these used 26 vCPU-minutes."]}}